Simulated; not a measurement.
{"formula": "Nb3Fe", "space_group": "Pm-3n", "property": "magnetic moments under pressure", "method": {"name": "r²SCAN, from cells of slightly less and more volume with the shape and atoms relaxed, at 0 K", "program": "dft", "known_error": "In our tests of r²SCAN on three strongly magnetic metals, the net moment's fall with pressure was within 12% of the measured one in two of them, but three times too small in YFe₂, and in 29 crystals whose d ln m/d ln V was 1 or more, another meta-GGA found no magnetic order in half, and typically differed by a factor of two in the rest."}, "notes": ["The remaining notes are on the crystal's structure and ground state.", "r²SCAN puts the magnetic metals Cr, Fe and Co too low in energy beside many of their compounds, so one that has been made can seem unstable, most of all where that element is among its competing phases.", "r²SCAN can give a metal moments that are too large, or that the real one lacks, and can choose the wrong order."], "values": {"log_moment_slope_with_log_volume": 1.57, "hydrostatic_bulk_modulus_GPa": 172}, "structure": {"cell": {"a": 5.101}, "sites": [["Nb", "6c", 0.25, 0, 0.5], ["Fe", "2a", 0, 0, 0]], "relaxed_in": "r²SCAN", "starting_structure": "a calculated one from the Alexandria database"}, "ground_state": {"method": "r²SCAN", "program": "dft", "energy_above_hull_meV_per_atom": 43, "magnetic_order": "antiferromagnetic"}, "notes_on_the_results": {"notes": ["With 2% less and more volume (steps of 0.02 in ln V), and the shape and atoms relaxed, in the same magnetic order, the pressure changes by +3.59 and −3.31 GPa, which is a bulk modulus of 172 GPa.", "The integral of the spin density's size, which is 0.79 μB per atom, changes by −3.23% when squeezed and by +3.07% when stretched, so d ln m/d ln V is 1.57."]}, "run_times": {"this_property": ["r²SCAN relaxation in a fixed cell, 3 runs (16 atoms, 7×7×7 k-mesh, spin-polarised, 1 step): 10 to 18 s each on 16 vCPUs, summing to 40 s."]}}